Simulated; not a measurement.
{"fragment": "CH2C(C)O", "formula": "C3H2O", "face": "Mo(321)", "about": "Part of a network of reactions for the thermal atomic layer deposition of Mo on itself. The slab was cut from the crystal at rev-vdW-DF2's lattice (a = 3.149 Å), and is 8.2 Å thick, with its lowest 45% of atoms held. It has narrow (110) terraces, between close-packed steps. In rev-vdW-DF2's tests of this slab with Cl, CO and an adatom, a finer k-mesh than the energies' moved an energy of adsorption by up to 0.02 eV (0.9%), a wider cell (where the site was the same) by 0.010 eV (0.5%), and more held layers by 0.007 eV (0.4%), where the percentages are of those energies' mean size.", "method": "Plane-wave PAW DFT. rev-vdW-DF2 made the structures and vibrations, from starts that learned potentials proposed, and r²SCAN+rVV10, optB88-vdW and RPBE are single points on those structures. optB88-vdW is close kin to rev-vdW-DF2, so their agreement shows little, and RPBE has no dispersion, so it binds large fragments too weakly. A star marks what is adsorbed. Each fragment is alone in its cell on a clean face, where a film that grows is crowded and rough. Energies are electronic, with no zero-point energy unless they say so. The slab is Mo66, with its lowest 30 atoms held, in a cell of 1.11 nm² by 25 Å, with a dipole correction. Its k-mesh is 2×2 shifted for structures and 3×3 for energies, which are extrapolated from a Gaussian smearing of 0.2 eV. Each energy had a search for lower electronic states. rev-vdW-DF2's also tested for a magnet, and the other methods have spin only where it found one. Free molecules and solids were relaxed in rev-vdW-DF2 too, in cells and meshes of their own, and each method has one cutoff for them and the slab. Atoms count as bonded within 1.22 times the sum of their covalent radii plus 0.1 Å, and hollows of different stacking aren't told apart. Wavenumbers are with the slab held still, so by the reduced mass the stretch of a bond to one of its atoms is too low, by up to about half where that atom is much the lighter.", "search": "The learned potential PET-MAD relaxed 112 starts, which were made by docking it at random sites. It then tried 64 changes to the lowest. Another learned potential relaxed 144 more starts. DFT relaxed 5 of the proposed structures.", "known_errors": ["Against 9 binding energies of H, O and small molecules on Ru, Rh and Ir, derived from measurements, the mean absolute error was 0.33 eV (29% of the mean size) in rev-vdW-DF2, 0.49 (43%) in r²SCAN+rVV10, 0.33 (29%) in optB88-vdW and 0.29 (25%) in RPBE. In rev-vdW-DF2, all of them were too strong. RPBE's error is mostly that of NH₃ and two alkanes, which it binds too weakly or not at all. In rev-vdW-DF2, 7 differences between them of over 0.2 eV (0.61 on average) were 25% off, and 100% had the right sign. So rev-vdW-DF2 missed our pass mark (0.2 eV and 25%, with differences under 50% off and 85% right in sign). Trends between faces are barely tested. No measured case had a halogen, a precursor or a large ligand, or was on Mo or a compound.", "A random 75 early fragments were searched again, about three times as hard and from another seed. In rev-vdW-DF2 that found a state over 0.1 eV lower (3% of a mean formation energy) in 6 of them, by at most 0.8 eV. The larger ones among them had had about 50 to 65 starts on PET-MAD, where later ones have 112."], "first_starts_that_became_something_else_on_PET-MAD": {"cyclo[C(O)CCH2]*": 3, "CCH2CO*": 1}, "formation_energy_eV": {"reaction": "3 CH4(g) + H2O(g) → CH2C(C)O* + 6 H2(g)", "rev-vdW-DF2": 1.68, "r²SCAN+rVV10": 1.95, "optB88-vdW": 1.69, "RPBE": 3.12, "range": "1.44 eV, 68% of their mean size (0.27 eV without RPBE)", "signs": "agree"}, "in_rev-vdW-DF2": {"bonded": "C to 3 Mo; C to 2 Mo; C to 1 Mo; O to 2 Mo", "bonds_to_the_slab_Å": {"C1–Mo(s)": [2.09, 2.17, 2.2], "C2–Mo(s)": [2.31, 2.63], "C3–Mo(s)": [2.29], "O6–Mo(s)": [2.07, 2.24]}, "own_bonds_Å": {"C1–C2": 1.44, "C2–C3": 1.45, "C3–H4": 1.09, "C3–H5": 1.1, "C2–O6": 1.41}, "bader_charge_e": -1.71, "bader_charges_e": {"C1": -0.82, "C2": 0.34, "C3": -0.24, "H4": 0.03, "H5": 0.04, "O6": -1.06}, "work_function_eV": {"clean": 4.45, "with_it": 4.47}, "d_band_centre_of_the_bonded_atoms_when_clean_eV": -0.19, "largest_move_of_a_slab_atom_Å": 0.17, "wavenumbers_cm-1": "183 233 250 307 345 425 492 539 592 659 838 855 968 1078 1253 1379 2988 3084", "poses_and_their_eV_above_it_on_the_structures_mesh": [["C to 4 Mo; C to 1 Mo (×2); O to 2 Mo", -0.01], ["C to 3 Mo; C to 2 Mo; C to 1 Mo; O to 2 Mo", 0.0], ["C to 4 Mo; C to 2 Mo; C to 1 Mo; O to 2 Mo", 0.0], ["C to 4 Mo; C to 3 Mo; C to 2 Mo; H to 1 Mo; O to 2 Mo", 0.1], ["C to 4 Mo; C to 1 Mo; C to 2 Mo; O to 1 Mo", 0.2]], "structure_Å": "C1 0.00 0.00 0.38; C2 -1.09 -0.51 1.17; C3 -2.25 0.20 1.68; H4 -2.27 1.29 1.57; H5 -2.61 -0.19 2.64; O6 -1.28 -1.87 1.45; Mo(s) -1.04 -0.58 -1.46; Mo(s) -0.04 1.89 -0.69; Mo(s) 1.84 -0.08 -0.60; Mo(s) -2.99 -1.31 0.12; Mo(s) -0.94 -3.31 0.01"}, "run_times": ["a search for a fragment's poses with the learned potential PET-MAD (72 atoms): 252 s on 16 vCPUs (AMD EPYC).", "relaxations with a learned potential, and not DFT (72 atoms): 17 s on one shared H100.", "rev-vdW-DF2 relaxation of a slab, 6 runs (66 to 72 atoms): 29 to 126 s each on 16 vCPUs (AMD EPYC, Intel Xeon).", "rev-vdW-DF2 single point on a slab, with a search for lower electronic states, 4 runs (66 to 72 atoms): 16 to 660 s each on 16 vCPUs (AMD EPYC, Intel Xeon).", "r²SCAN+rVV10 single point on a slab, with a search for lower electronic states, 2 runs (66 to 72 atoms): 117 to 185 s each on 16 vCPUs (AMD EPYC).", "optB88-vdW single point on a slab, with a search for lower electronic states, 2 runs (66 to 72 atoms): 36 to 124 s each on 16 vCPUs (AMD EPYC, Intel Xeon).", "RPBE single point on a slab, with a search for lower electronic states, 2 runs (66 to 72 atoms): 34 to 112 s each on 16 vCPUs (AMD EPYC, Intel Xeon).", "rev-vdW-DF2 force constants of an adsorbate by finite differences in the DFT code (72 atoms): 855 s on 16 vCPUs (Intel Xeon)."]}